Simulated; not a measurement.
{"formula": "Ca13Pd2", "space_group": "P-1", "property": "Bader charges", "method": {"name": "r²SCAN, with Bader's analysis of an all-electron density by linearised augmented plane waves (LAPW), on the structure that was relaxed by PAW", "program": "The DFT code, after a first analysis in the DFT code", "known_error": "LAPW is used since a first analysis by PAW showed a very flat density between the atoms. There a small change of the density can create, remove or multiply the electrons outside the atoms, and the DFT code warns that even a small error or strain can change an atom's charge by over 1 e. We give no figure for LAPW's own error, and these values are for one functional, one volume and one k-mesh, and for its default basis. A larger basis can still change or remove a faint maximum."}, "notes": ["Sites are numbered by element in the order of the structure's list, and are given only where an element's atoms differ by 0.05 e or more.", "A Bader charge is not an oxidation state: in a salt it's usually smaller, and in an alloy it also counts how the atoms share the space.", "Our own script averages the atoms' charges, and gives any maximum of the density on a bond between two like atoms of a non-metal or metalloid to those atoms.", "Electrons between the atoms, as in an electride, count as an atom's unless the density has a maximum there."], "structure": {"cell": {"a": 6.906, "b": 8.911, "c": 10.541, "alpha": 65.2, "beta": 83.86, "gamma": 82.52}, "sites": [["Ca", "1a", 0, 0, 0], ["Ca", "2i", 0.0768, 0.8446, 0.6918], ["Ca", "2i", 0.155, 0.6908, 0.3849], ["Ca", "2i", 0.2308, 0.5399, 0.0755], ["Ca", "2i", 0.3071, 0.3849, 0.7698], ["Ca", "2i", 0.3854, 0.2312, 0.4596], ["Ca", "2i", 0.4593, 0.0777, 0.1536], ["Pd", "2i", 0.1936, 0.1152, 0.7287]], "relaxed_in": "r²SCAN", "starting_structure": "a calculated one from the Alexandria database"}, "values": {"mean_charges_e": {"Ca": 0.57, "Pd": -3.36}, "charges_of_unlike_sites_e": {"Ca1": 1.13, "Ca2": 0.8, "Ca3": 0.83, "Ca4": -0.92, "Ca5": 0.8, "Ca6": 0.79, "Ca7": 0.82}, "mean_basin_volumes_Å3": {"Ca": 33.5, "Pd": 67.2}, "electrons_outside_the_atoms_per_formula_unit": 0.66}, "ground_state": {"method": "r²SCAN", "program": "dft", "energy_above_hull_meV_per_atom": null, "magnetic_order": null}, "notes_on_the_results": {"notes": ["The density has maxima away from the nuclei, whose 0.66 electrons per formula unit belong to no atom.", "Those maxima are faint: on the way to a nearby nucleus the density falls by at most 0.62%. The charges of a formula unit's atoms add up to the electrons outside the atoms, and so depend on them too.", "No other run in this record confirms LAPW's figures.", "The basins leave out 2% of the cell, where the density is under 0.001 electrons per bohr³ or belongs to no atom."]}, "run_times": {"this_property": ["r²SCAN single point with Bader charges (15 atoms, 175 k-points): 42 s on 16 vCPUs (AMD EPYC).", "r²SCAN all-electron LAPW single point with Bader charges (15 atoms, 175 k-points): 8.8 min on 4 vCPUs (Intel Xeon).", "Together these used 46 vCPU-minutes."]}}